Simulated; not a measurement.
{"formula": "NaLuS2", "space_group": "R-3m", "property": "point defect", "of": {"defect": "interstitial S"}, "method": {"name": "r²SCAN supercell at one k-point, searched from several starting structures in PBEsol, corrected for its size, and set against HSE06's band edges", "program": "VASP 6.6.1, with our DFT code for the band edges and the permittivity, and pydefect 0.10.1 for the correction"}, "notes": ["Charges from +2 to −2 were calculated, in a supercell of 48 atoms whose images lie 10.4 Å apart. There, at one mean-value k-point, away from Γ, VASP relaxed 17 defect structures with PBEsol, and then, with r²SCAN, the best at each charge that the defect held. A relaxation stops, often at its first step in the second functional, once it is predicted to gain under 4 meV more in the first or 8 meV in the second, and that gain is counted. One that runs out of steps may have up to 50 meV left. The size correction (after Kumagai and Oba) uses a static permittivity of 8.2 to 14.1 by axis.", "The remaining notes are on the crystal's structure and ground state.", "The gap in r²SCAN is typically 20 to 30% too narrow, by our tests."], "caution": "Some of these results are doubtful; see the notes after them.", "structure": {"cell": {"a": 3.886, "c": 19.825}, "sites": [["Na", "3a", 0, 0, 0], ["Lu", "3b", 0, 0, 0.5], ["S", "6c", 0, 0, 0.2414]], "relaxed_in": "r²SCAN", "starting_structure": "a measured one from the Crystallography Open Database"}, "values": {"host_band_gap_eV": 3.28, "stable_charges": [2, 1, 0, -2], "transition_levels": [{"charges": "+2/+1", "above_valence_band_eV": 0.15, "below_conduction_band_eV": 3.13}, {"charges": "+1/0", "above_valence_band_eV": 0.5, "below_conduction_band_eV": 2.78}, {"charges": "0/-2", "above_valence_band_eV": 3.11, "below_conduction_band_eV": 0.17}], "formation_energy_with_fermi_level_at_valence_band_top_eV": {"+2": 1.08, "+1": 1.24, "0": 1.74, "-1": 5.4, "-2": 7.96}, "formation_energy_with_fermi_level_in_mid_gap_eV": 1.74, "growth_for_these_energies": {"favours_the_defect": "most", "chemical_potentials_from_elements_at_0_K_eV": {"S": 0.0}, "in_equilibrium_with": ["elemental S"]}, "opposite_growth": {"chemical_potentials_from_elements_at_0_K_eV": {"S": -4.21}, "in_equilibrium_with": ["elemental Lu", "elemental Na"], "adds_to_formation_energy_eV": 4.21}, "unpaired_electrons": {"+2": 0, "+1": 1, "0": 0, "-2": 0}, "capture_of_a_carrier": {"charge_before": 1, "captures": "electron", "zero_phonon_line_eV": 2.78, "relaxation_energy_eV": 0.53, "mean_phonon_energy_meV": 29, "huang_rhys_factor": 18.4, "classical_barrier_to_nonradiative_capture_eV": 2.42, "emission_peak_if_radiative_eV": 2.25, "emission_width_at_300_K_eV": 0.41}}, "ground_state": {"method": "r²SCAN", "program": "our DFT code", "energy_above_hull_meV_per_atom": 0, "magnetic_order": "none"}, "notes_on_the_results": {"notes": ["Aligned by the mean electrostatic potential, HSE06's valence-band top lies 0.40 eV below r²SCAN's, and its conduction-band bottom 0.20 eV above r²SCAN's, whose gap is 2.68 eV with the supercell's settings. Unless it is said below, a deep level stays put while those edges move, so its depth changes by that edge's shift.", "The level (0/−2) takes more than one electron at once (negative U), and there the charge −1 lies 0.56 eV higher.", "At a charge of −2, it has 1 Na at 2.40 Å, 3 Lu at 2.55 Å and 3 S at 2.76 Å, and one Na atom has moved 0.7 Å away from it. At a charge of 0, it has 1 S at 2.08 Å and 1 Na at 2.53 Å, and one S atom has moved 1.1 Å away from it. At a charge of +1, with one unpaired electron and 62% of the atoms' spin on two S, it has 1 S at 2.03 Å, and one S atom has moved 1.0 Å away from it. At a charge of +2, it has 2 S at 2.14 Å and 1 Na at 2.54 Å, and one Na atom has moved 0.9 Å away from it.", "At a charge of +1 the defect can capture an electron from the conduction-band bottom, which frees 2.78 eV. The atoms then move, by 3.3 amu^½ Å in mass-weighted distance, and give 0.53 eV to phonons, so the emission peaks at 2.25 eV. Of that relaxation, 0.23 eV is the correction for the cell's size, mostly for the ions' polarisation beyond it. The motion and its forces are only those within the cell. By the forces that set off that motion, the phonons' mean energy is 29 meV, and so the Huang–Rhys factor is 18. That makes the band 0.29 eV wide at half its height in the cold, and 0.41 eV at 300 K. The two states' parabolas cross 2.4 eV up, which is the classical barrier to capture without light. Any error in HSE06's gap passes into these energies. Stiff modes rule the phonons' mean energy, so the Huang–Rhys factor is a lower bound. In our tests in GaN, this method's emission peaks were 0.15 to 0.9 eV too low.", "That near the valence-band top, and at so high a charge, (+2/+1) may not lie in the gap at all, given the error of the correction for the cell's size. That near the conduction-band bottom, and at so high a charge, (0/−2) may not lie in the gap at all, given the error of the correction for the cell's size.", "The level (+2/+1) lies inside r²SCAN's own valence band, and would leave the gap if it moved with that edge to HSE06's. The level (0/−2) lies inside r²SCAN's own conduction band, and would leave the gap if it moved with that edge to HSE06's. Each charge's spin was chosen at a k-point that splits degenerate levels, and in PBEsol unless another came close there, so a higher one may be the true one. Only its likeliest places were calculated, so a lower one may have been missed. Only the nearest neighbours are listed, so longer bonds may be left out. HSE06 often makes so wide a gap too narrow, by a few tenths of an eV or, in the widest, by over 2 eV, so levels may lie further from one edge or both than is given, and one just inside the true gap may be missed. The edges' error also passes into the formation energies of charged states, and of those with a shallow or localised carrier."], "on_the_method": {"known_error": "This sort of defect wasn't checked systematically, but donors' levels deeper than 0.1 eV were 0.4 eV from measured ones on average, and anion vacancies' 0.6 eV; formation energies were 0.5 eV off for Schottky and Frenkel pairs, nearly all in halides, and a like calculation of neutral oxygen vacancies was 0.8 eV off."}}, "run_times": {"this_property": ["Our DFT code, r²SCAN single point (4 atoms, 108 k-points): 4 s on 4 vCPUs (Intel Xeon).", "Our DFT code, HSE06 single point (4 atoms, 108 k-points): 8 s on 16 vCPUs (AMD EPYC).", "Our DFT code, r²SCAN single point with band energies (4 atoms, 256 k-points, bands at 4 k-points): 8 s on 4 vCPUs (Intel Xeon).", "Our DFT code, r²SCAN DFPT Γ-point phonons, permittivity and Born charges with their ground state (4 atoms, 108 k-points, further k-points of its own for the field's response): 42 s on 4 vCPUs (Intel Xeon).", "pydefect, finite-size charge corrections, 26 runs: 2 to 4 s each on 4 vCPUs, summing to 76 s.", "Its runs, timed or not, include those on the perfect crystal, and any on an element, but not those behind its hull of competing phases."]}}